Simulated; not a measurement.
{"formula": "K6Br5Cl", "space_group": "C2/m", "property": "orbital make-up of the electronic states", "method": {"name": "r²SCAN+rVV10, with Löwdin's projections of the states", "program": "our DFT code", "known_error": "In our tests on 61 crystals, our DFT code and VASP agreed within 0.05 eV on a centre and 1 point on a share nine times in ten, but another choice of orbitals often changes a share by 10 to 60% of itself, and typically moves a centre by 0.1 eV, or by 0.3 for an early metal's d and 0.7 for a metal's p."}, "notes": ["Our DFT code projects the states on free atoms' orbitals, made orthogonal by Löwdin's method, and our own script averages over energy, so counts and shares are approximate.", "A shell's centre is the mean energy of the middle 80% of its filled states, over all its element's atoms, and its marks are the means around their 10% and 90% points. Its count includes its share of the bonds, so a formally empty shell has one too.", "Energies are from the valence-band top, and states are counted down to −17 eV. A shell may have gaps between its marks, so its centre is a mean and needn't be a level. Weight in a distant band can pull a mark far out, and the centre too.", "The shares of the highest filled and the lowest empty state are means over any states that are degenerate with them. Those within 0.3 eV can differ, since a flatter band nearby can outweigh that state.", "These states are calculated without spin–orbit coupling, which would split Br 4p.", "The remaining notes are on the crystal's structure and ground state.", "The gap of a halide in r²SCAN+rVV10 is typically 25 to 35% too narrow, by our tests."], "caution": "Some of these results are doubtful; see the notes after them.", "values": {"filled_shells": {"K 3p": {"electrons_per_atom": 6.0, "centre_eV": -11.38, "lower_mark_eV": -11.5, "upper_mark_eV": -11.2}, "Br 4p": {"electrons_per_atom": 5.8, "centre_eV": -0.47, "lower_mark_eV": -1.0, "upper_mark_eV": -0.2}, "Cl 3p": {"electrons_per_atom": 5.8, "centre_eV": -0.9, "lower_mark_eV": -1.1, "upper_mark_eV": -0.5}}, "shares_within_0.3_eV_of_the_valence_band_top_percent": {"Br 4p": 98, "Cl 3p": 1, "the rest": 1}, "shares_within_0.3_eV_of_the_conduction_band_bottom_percent": {"Br 4p": 2, "the rest": 98}, "shares_of_the_highest_filled_state_percent": {"Br 4p": 96, "Cl 3p": 3, "the rest": 1}, "shares_of_the_lowest_empty_state_percent": {"the rest": 100}}, "structure": {"cell": {"a": 7.95, "b": 13.768, "c": 7.948, "beta": 109.48}, "sites": [["K", "4i", 0.2567, 0, 0.7462], ["K", "8j", 0.2446, 0.3372, 0.7456], ["Br", "2a", 0, 0, 0], ["Br", "4g", 0, 0.3313, 0], ["Br", "4h", 0, 0.1664, 0.5], ["Cl", "2d", 0, 0.5, 0.5]], "relaxed_in": "r²SCAN+rVV10", "starting_structure": "a calculated one from the Alexandria database"}, "ground_state": {"method": "r²SCAN+rVV10", "program": "our DFT code", "energy_above_hull_meV_per_atom": 2, "magnetic_order": "none"}, "notes_on_the_results": {"notes": ["The highest energy at which K 3p holds most of the states is −11.12 eV, and the next band begins 9.80 eV above that.", "The rest of the states lies in shells that aren't named, such as most elements' outer s, or in no orbital, as between the atoms. At the conduction-band bottom it is so large that the named shells are a poor description. Most metals' empty p shells aren't projected on, so their neighbours' counts and shares take in part of that weight."]}, "run_times": {"this_property": ["Our DFT code, r²SCAN+rVV10 single point with density of states (12 atoms, 4×4×4 k-mesh, 648-point k-mesh for the density of states): 36 s on 16 vCPUs (AMD EPYC)."]}}